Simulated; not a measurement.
{"formula": "Y6MnBi2", "space_group": "P-62m", "property": "magnetocrystalline anisotropy and orbital moments", "method": {"name": "r²SCAN with spin–orbit coupling, in the projected form, by second variation, summed by tetrahedra", "program": "dft", "known_error": "On 20 ferromagnetic metals in our tests, given their measured structures and orders, it had the measured easy direction for 16 and the anisotropy constant within a factor of two for 10, but another order can reverse its sign. r²SCAN has no unique form for spins that can tilt. On 60 random magnets with small cells, in the DFT code but with smearing, older PAW data and coarser k-meshes, the spin–orbit part in its multicollinear form, which we trust less, differed from the projected form's by a median of 21%, and had the other sign for 6. In the projected form, second variation came within 10% of self-consistent runs for 56 of the 58 of those that had both."}, "notes": ["With so heavy an element, second variation can be a third off a self-consistent result.", "The anisotropy is for 0 K, and includes the dipolar energy. We haven't tested the orbital moments against measurements.", "An element's sites are numbered as they come in the structure.", "The remaining notes are on the crystal's structure and ground state.", "r²SCAN+rVV10 can give a metal moments that are too large, or that the real one lacks, and can choose the wrong order."], "values": {"anisotropy_constant_MJ_per_m3": 0.16, "anisotropy_energy_meV_per_magnetic_atom": 0.25, "easy_axis": "c", "direction_is_clear_of_the_k_point_error": true, "spin_magnetisation_T": 0.06, "orbital_moments_μB": {"spins along c": {"Y1": -0.029, "Y2": -0.007, "Bi": 0.005}, "spins along a": {"Y1": -0.016, "Y2": -0.015, "Bi": 0.007}}}, "structure": {"cell": {"a": 8.248, "c": 4.405}, "sites": [["Y", "3f", 0.4025, 0, 0], ["Y", "3g", 0.7614, 0, 0.5], ["Mn", "1a", 0, 0, 0], ["Bi", "2d", "1/3", "2/3", 0.5]], "relaxed_in": "r²SCAN+rVV10", "starting_structure": "a calculated one from the Materials Project"}, "ground_state": {"method": "r²SCAN+rVV10", "program": "dft", "energy_above_hull_meV_per_atom": 0, "magnetic_order": "ferrimagnetic"}, "notes_on_the_results": {"notes": ["Spin–orbit coupling is added to the collinear state by second variation. In r²SCAN the spin moments within atomic spheres are Y1 0.43, Y2 0.35, Mn −3.90 μB. The magnetic atoms are taken to be those of Mn.", "The easy axis is c. Spins at right angles to it, along a, cost 0.254 meV per magnetic atom more, so K = 0.157 MJ/m³, to within about 0.018 from the k-points and how they are summed.", "In meV per magnetic atom, the energy along a less that along c is made of +0.230 from spin–orbit coupling in second variation with smearing, +0.016 from removing the smearing and +0.008 from the dipolar fields between the atoms (without a sample's shape). Half the change in each element's spin–orbit energy is Y −0.135, Mn −0.013, Bi +0.358. That splits what two elements cause together equally between them, and would add up to the first part if second order were exact.", "Orbital moments are means over a site's atoms, projected on orthogonalised (Löwdin) atomic orbitals, in second variation, and positive where parallel to the atom's spin.", "The anisotropy field 2|K|/M would be 6.6 T and the hardness 7.45, but no field, magnetic hardness or energy product is given as a value where μ₀M is under 0.2 T.", "The dipolar part is summed over the spin density of the run without spin–orbit coupling. It leaves out each atom's field on itself, taking an atom to be all the points that lie nearest to it. With touching spheres as the atoms, it would be +0.002 meV per magnetic atom, in place of +0.008.", "In its projected form, r²SCAN sees the spin density only along the direction that is being tested, so a tilt of the spins away from that direction has no exchange field.", "The finest k-mesh has 1,800 points. The directions' energies are summed on it by tetrahedra, which have no smearing but converge more slowly with the k-mesh. The density, the spin and orbital moments and the elements' shares have a Gaussian smearing of 0.1 eV. The PAW data and the cutoff, of 528 eV, are the defaults of the DFT code."]}, "run_times": {"this_property": ["r²SCAN single point (9 atoms, 225 k-points, spin-polarised): 64 s on 4 vCPUs (Intel Xeon).", "NumPy and SciPy, dipolar sum over the spin density: 12 s on 4 vCPUs (Intel Xeon).", "r²SCAN single point with force-theorem magnetic anisotropy, continued from the converged state (9 atoms, 225 k-points, 1,800-point k-mesh for the non-self-consistent bands, spin-polarised): 7.5 min on 4 vCPUs (Intel Xeon).", "Together these used 35 vCPU-minutes."]}}